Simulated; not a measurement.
{"formula": "MgZn4S5", "space_group": "P3m1", "property": "point defect", "of": {"defect": "F on S's site", "site": ["S", "1a", 0, 0, 0.1269]}, "method": {"name": "r²SCAN supercell at one k-point, searched from several starting structures in PBEsol, corrected for its size, and set against HSE06's band edges", "program": "VASP 6.6.1, with our DFT code for the band edges and the permittivity, and pydefect 0.10.1 for the correction", "known_error": "Twenty donors' levels were 0.15 eV from measured ones on average, but the seven deeper than 0.1 eV were 0.4 off and the worst 1.4; formation energies were 0.5 eV off for Schottky and Frenkel pairs, nearly all in halides, and a like calculation of neutral oxygen vacancies was 0.8 eV off."}, "notes": ["The remaining notes are on the crystal's structure and ground state.", "The gap in r²SCAN is typically 20 to 30% too narrow, by our tests."], "caution": "Some of these results are doubtful; see the notes after them.", "structure": {"cell": {"a": 3.844, "c": 31.549}, "sites": [["Mg", "1a", 0, 0, 0], ["Mg", "1a", 0, 0, 0.2048], ["Zn", "1a", 0, 0, 0.4055], ["Zn", "1a", 0, 0, 0.6023], ["Zn", "1a", 0, 0, 0.7991], ["Zn", "1b", "1/3", "2/3", 0.1022], ["Zn", "1b", "1/3", "2/3", 0.3071], ["Zn", "1b", "1/3", "2/3", 0.5039], ["Zn", "1b", "1/3", "2/3", 0.7007], ["Zn", "1b", "1/3", "2/3", 0.8974], ["S", "1a", 0, 0, 0.1269], ["S", "1a", 0, 0, 0.3313], ["S", "1a", 0, 0, 0.5281], ["S", "1a", 0, 0, 0.725], ["S", "1a", 0, 0, 0.9221], ["S", "1b", "1/3", "2/3", 0.0283], ["S", "1b", "1/3", "2/3", 0.2331], ["S", "1b", "1/3", "2/3", 0.4297], ["S", "1b", "1/3", "2/3", 0.6266], ["S", "1b", "1/3", "2/3", 0.8233]], "relaxed_in": "r²SCAN", "starting_structure": "a calculated one from the Alexandria database"}, "values": {"host_band_gap_eV": 3.45, "stable_charges": [1, -1], "further_charges_may_be_stable": true, "transition_levels": [{"charges": "+1/-1", "above_valence_band_eV": 2.56, "below_conduction_band_eV": 0.89}], "formation_energy_with_fermi_level_at_valence_band_top_eV": {"+1": -0.07, "-1": 5.06}, "formation_energy_with_fermi_level_in_mid_gap_eV": 1.65, "growth_for_these_energies": {"favours_the_defect": "most", "chemical_potentials_from_elements_at_0_K_eV": {"F": -5.06, "S": -1.96}, "in_equilibrium_with": ["the phases into which the crystal would decompose, in its place", "elemental Zn", "solid MgS from the Materials Project", "solid ZnS from the Materials Project", "solid MgF₂ from the Materials Project"]}}, "ground_state": {"method": "r²SCAN", "program": "our DFT code", "energy_above_hull_meV_per_atom": 18, "magnetic_order": "none"}, "notes_on_the_results": {"notes": ["Charges from +1 to −1 were calculated, in a supercell of 180 atoms whose images lie 11.5 Å apart. There, at one mean-value k-point, away from Γ, VASP relaxed 15 defect structures with PBEsol, and then, with r²SCAN, the best at each charge that the defect held. A relaxation stops, often at its first step in the second functional, once it is predicted to gain under 4 meV more in the first or 8 meV in the second, and that gain is counted. One that runs out of steps may have up to 50 meV left. The size correction (after Kumagai and Oba) uses a static permittivity of 8.0 to 8.2 by axis. Of three sites it is on the one that is lowest at a charge of +1, by 0.35 and 0.35 eV in PBEsol. Its other charges were started only there, and on another site its levels may differ. Of the ten sites that S has, only three were calculated.", "Aligned by the mean electrostatic potential, HSE06's valence-band top lies 0.46 eV below r²SCAN's, and its conduction-band bottom 0.17 eV above r²SCAN's, whose gap is 2.82 eV with the supercell's settings. Unless it is said below, a deep level stays put while those edges move, so its depth changes by that edge's shift.", "The level (+1/−1) takes more than one electron at once, but there the charge 0 lies 0.03 eV higher with its electron self-trapped (and its self-interaction taken out), so near that a negative U isn't shown.", "At a charge of +1, it has 1 Mg at 1.91 Å and 1 Zn at 2.07 Å, where S had 3 Zn at 2.35 Å and 1 Mg at 2.46 Å (of which 2 Zn are now 3.27 to 3.33 Å away), and lies 0.6 Å off the site. At a charge of −1, it has 1 Mg at 1.86 Å and 1 Zn at 2.00 Å, where S had 3 Zn at 2.35 Å and 1 Mg at 2.46 Å (of which 2 Zn are now 2.86 to 3.02 Å away), and lies 1.1 Å off the site, and one Zn atom has moved 1.0 Å off its site.", "These energies put the crystal 18 meV per atom above its competing phases of other formulas, which is within the functional's error, so it is taken as level with them, which narrows the chemical potentials' range or fixes them.", "The following capture's numbers are only for information, and aren't settled, since one of its two states is never stable. At a charge of 0 the defect can capture a hole from the valence-band top, which frees 2.60 eV. The atoms then move, by 7.6 amu^½ Å in mass-weighted distance, and give 1.09 eV to phonons, so the emission peaks at 1.51 eV. Of that relaxation, 0.04 eV is the correction for the cell's size, mostly for the ions' polarisation beyond it. The motion and its forces are only those within the cell. By the forces that set off that motion, the phonons' mean energy is 27 meV, and so the Huang–Rhys factor is 40. That makes the band 0.40 eV wide at half its height in the cold, and 0.58 eV at 300 K. The two states' parabolas cross 0.52 eV up, which is the classical barrier to capture without light. Any error in HSE06's gap passes into these energies. This capture is at the level (+1/0), 2.60 eV above the valence-band top and 0.85 eV below the conduction-band bottom. That isn't among the levels above, since the state at a charge of 0 misses being stable by 0.03 eV where it comes nearest. In that state the electron traps itself. 38% of its orbital is on one Zn, with 16% in all on two S, 7% on one F and 7% on another Zn nearby. The first Zn's 3 bonds to S, of 2.25 Å, lengthen by between 0.12 and 0.16 Å. The Zn moves 0.65 Å relative to those neighbours.", "With the Fermi level at the valence-band top, the formation energy is 2.53 eV at a charge of 0. By these runs that charge is never stable.", "F₂ is taken as no richer than at 1000 K and 1 bar, and all else is at 0 K. With the Fermi level less than 0.07 eV above the valence-band top its energy is below zero, so it would form until it had pushed the Fermi level back.", "Only the nearest neighbours are listed, so longer bonds may be left out. HSE06 often makes so wide a gap too narrow, by a few tenths of an eV or, in the widest, by over 2 eV, so levels may lie further from one edge or both than is given, and one just inside the true gap may be missed. The edges' error also passes into the formation energies of charged states, and of those with a shallow or localised carrier."]}, "run_times": {"this_property": ["Our DFT code, r²SCAN single point (20 atoms, 36 k-points): 17 s on 4 vCPUs (AMD EPYC).", "Our DFT code, HSE06 single point (20 atoms, 36 k-points): 94 s on 16 vCPUs (AMD EPYC).", "Our DFT code, r²SCAN single point with band energies (20 atoms, 64 k-points, bands at 4 k-points): 37 s on 4 vCPUs (AMD EPYC).", "Our DFT code, r²SCAN DFPT Γ-point phonons, permittivity and Born charges with their ground state (20 atoms, 49 k-points, further k-points of its own for the field's response): 2.1 min on 16 vCPUs (AMD EPYC).", "pydefect, finite-size charge corrections, 22 runs: 3 to 12 s each on 4 vCPUs (AMD EPYC), summing to 99 s.", "Its runs, timed or not, include those on the perfect crystal, and any on an element, but not those behind its hull of competing phases."]}}